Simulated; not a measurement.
{"formula": "BaSn2O3", "space_group": "C2/c", "property": "electronic permittivity and Born charges", "method": {"name": "HSE06 perturbation theory, with the ions held, on the structure from r²SCAN", "program": "dft", "known_error": "In our tests of HSE06 on 19 crystals without moments, the electronic permittivity was typically 2% from the measured one, and at worst 35% too low."}, "notes": ["The indices and the reflectance, at normal incidence, hold well below the gap and above the vibrations, and the polarisability is by Clausius and Mossotti's relation. A single permittivity is a mean over directions, and the single index and the reflectance follow from the mean electronic permittivity. The principal indices are listed lowest first, and the birefringence is their spread.", "Tensors have x along a and y in the plane of a and b, and a Born tensor is that of the atom at its site's listed position, with a row for each direction of the field. An element's sites are numbered in the structure's order.", "The structure's stability wasn't tested in HSE06.", "The values leave out spin–orbit coupling.", "The remaining notes are on the crystal's structure and ground state.", "The gap in r²SCAN is typically 20 to 30% too narrow, by our tests."], "caution": "Some of these results are doubtful; see the notes after them.", "values": {"electronic_permittivity": 5.11, "refractive_index": 2.26, "principal_refractive_indices": [2.208, 2.235, 2.335], "birefringence": 0.127, "reflectance_below_the_gap": 0.149, "electronic_polarisability_Å3_per_formula_unit": 17.3, "electronic_permittivity_tensor": [[5.25, 0, -0.28], [0, 5.0, 0], [-0.28, 0, 5.08]], "born_charges_e": [{"site": "Ba", "mean": 2.89, "tensor": [[2.5, 0, -0.03], [0, 3.09, 0], [-0.03, 0, 3.09]]}, {"site": "Sn", "mean": 2.27, "tensor": [[2.88, -0.59, 0.05], [-0.12, 1.7, 0.28], [-0.31, 0.43, 2.24]]}, {"site": "O1", "mean": -2.53, "tensor": [[-1.47, 0, 0.31], [0, -1.41, 0], [-0.32, 0, -4.71]]}, {"site": "O2", "mean": -2.45, "tensor": [[-3.39, 0.39, -0.19], [0.03, -2.54, 0.2], [0.49, -0.12, -1.43]]}]}, "structure": {"cell": {"a": 5.691, "b": 10.82, "c": 8.151, "beta": 90.76}, "sites": [["Ba", "4e", 0, 0.0126, 0.25], ["Sn", "8f", 0.0064, 0.3239, 0.5066], ["O", "4e", 0, 0.6282, 0.25], ["O", "8f", 0.1342, 0.1419, 0.5191]], "relaxed_in": "r²SCAN", "starting_structure": "a calculated one from the Open Quantum Materials Database"}, "ground_state": {"method": "r²SCAN", "program": "dft", "energy_above_hull_meV_per_atom": 83, "magnetic_order": "none"}, "notes_on_the_results": {"notes": ["Where the gap without exact exchange is narrow or closed, as it is here, HSE06's electronic permittivity can be far off."]}, "run_times": {"this_property": ["HSE06 single point (12 atoms, 18 k-points): 22 s on 16 vCPUs (AMD EPYC).", "HSE06 DFPT permittivity and Born charges with their ground state (12 atoms, 18 k-points): 4.8 min on 16 vCPUs (AMD EPYC).", "HSE06 DFPT permittivity and Born charges with their ground state (12 atoms, 81 k-points): 22 min on 32 vCPUs (AMD EPYC).", "r²SCAN DFPT permittivity and Born charges with their ground state, 2 runs (12 atoms): 36 s (18 k-points) and 7.0 min (60 k-points, 960-point k-mesh for the field's response in a reduced basis) on 16 vCPUs (AMD EPYC).", "Together these used 15 vCPU-hours."]}}